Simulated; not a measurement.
{"formula": "CeFe2P2", "space_group": "I4/mmm", "property": "surface energy and work function", "of": {"face": "(1 0 3)", "termination": "Fe, with P at 0.47 Å beneath it as cut"}, "method": {"name": "r²SCAN on a slab", "program": "dft"}, "notes": ["The slab is bare and stoichiometric. A learned potential (PET-OMat) chose its cut and starting positions, from which r²SCAN relaxed it.", "The remaining notes are on the crystal's structure and ground state.", "r²SCAN leaves the 4f electron of trivalent Ce at the Fermi level, which can make an insulator a metal. A partly filled 4f shell has several states in r²SCAN, and a calculation can end in one that is up to 0.1 eV per atom above the lowest. r²SCAN puts the magnetic metals Cr, Fe and Co too low in energy beside many of their compounds, so one that has been made can seem unstable, most of all where that element is among its competing phases.", "In square sheets of Fe in tetrahedra, r²SCAN gives moments that are too large, and often a gap. Real crystals with such sheets are mostly metals, with smaller moments or, as in FeSe and LiFeAs, no magnetic order.", "r²SCAN can give a metal moments that are too large, or that the real one lacks, and can choose the wrong order."], "caution": "Some of these results are doubtful; see the notes after them.", "structure": {"cell": {"a": 3.828, "c": 10.26}, "sites": [["Ce", "2a", 0, 0, 0], ["Fe", "4d", 0, 0.5, 0.25], ["P", "4e", 0, 0, 0.3565]], "relaxed_in": "r²SCAN", "starting_structure": "a calculated one from the Materials Project", "slab": {"atoms": 50, "thickness_A": 12.8, "surface_cell": {"a": 3.82, "b": 15.41, "gamma": 90.0}}}, "values": {"surface_energy_J_per_m2": null, "work_function_eV": null}, "ground_state": {"method": "r²SCAN", "program": "dft", "energy_above_hull_meV_per_atom": 28, "magnetic_order": "antiferromagnetic", "kind_of_order_is_decided_in_this_method": false}, "notes_on_the_results": {"notes": ["Those differ slightly, which adds to the error of any difference between the runs, and can by itself fail a check.", "The slab, or the cell that it's set against, may not have kept the crystal's state of spins and orbitals. So its figures are unreliable, and none is given as a value.", "The cut breaks 20.4 Ce–Fe (3.19 to 3.21 Å), 13.6 Ce–P (3.08 Å), 6.8 Fe–Fe (2.71 Å), 6.8 Fe–P (2.20 Å) and 3.4 Ce–Ce (3.83 Å) bonds per nm², for the two new faces together.", "The remaining notes are on the crystal's structure and ground state.", "The magnetic order is undecided, since the lowest states are too close to rank with confidence."], "on_the_method": {"known_error": "None applies, since it gives no value."}}, "run_times": {"this_property": ["The learned potential PET-OMat, first guess at the structure, which DFT may not use (10 atoms): 9 s on 4 vCPUs (AMD EPYC).", "The learned potential PET-OMat, screening and relaxations of candidate slabs, 3 runs (at most 96 atoms): from 60 s (1 face) to 2.9 min (12 faces) on 16 vCPUs (AMD EPYC), summing to 5.2 min.", "r²SCAN relaxation in a fixed cell, 3 runs (spin-polarised, cell with vacuum): from 86 s (30 atoms, 40 k-points, 9 steps) to 2.0 min (40 atoms, 50 k-points, 6 steps) on 16 vCPUs (AMD EPYC), summing to 5.0 min.", "r²SCAN single point, 7 runs (spin-polarised): from 36 s (10 atoms, 1,560 k-points) to 3.0 min (40 atoms, 120 k-points, cell with vacuum) on 16 vCPUs, summing to 9.7 min.", "r²SCAN relaxation in a fixed cell (50 atoms, 30 k-points, spin-polarised, cell with vacuum, 10 steps): 41 min on 16 vCPUs (AMD EPYC).", "r²SCAN single point, with its SCF unconverged (50 atoms, 60 k-points, spin-polarised, cell with vacuum): 50 min on 16 vCPUs (AMD EPYC).", "r²SCAN single point (50 atoms, 60 k-points, spin-polarised, cell with vacuum): 3.4 h on 32 vCPUs (Intel Xeon).", "Together these used 139 vCPU-hours.", "These runs were for 4 cuts of its faces together."]}}